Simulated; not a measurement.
{"material": "TiN on AlGaSb₂(001)", "family": "semiconductors under one contact", "design": {"semiconductor": "AlGaSb2", "face": "(001)", "contact": "TiN"}, "name": "TiN on AlGaSb₂(001)", "semiconductor": "AlGaSb2", "semiconductor_face": "(001)", "contact": "TiN", "contact_structure": "rock salt", "contact_space_group": "Fm-3m", "spin": "none, so any magnetic order is left out", "terminating_element": null, "segregated_element": null, "method": "Periodic cells of alternating semiconductor and contact, each with two interfaces and its own orientation of the contact, which takes the strain. The learned potential PET-MAD chose each cell's endings and arrangement. Our DFT code then relaxed all but the semiconductor's middle in r²SCAN (PAW, 480 eV). A barrier joins r²SCAN's Fermi level to the bulk's HSE06 band edges through the electrostatic potential in that middle, with spin–orbit coupling in the valence edge. It and the interface energy are means of the cell's two interfaces. The interface energy is against the bulk semiconductor and the strained contact, whose strain energy is the learned potential's, at the chemical potentials given, which are in the middle of any range that is left free, and against the pure element for any added atoms. That with no reservoir has each cell at the potentials that favour it least, of those that the two crystals allow with the difference between the two mixed elements held as given. A relaxation has settled once its forces are under 0.12 eV/Å and the next step promises under 0.03 eV, or once they are under 0.35 eV/Å and two steps have gained under 0.03 eV.", "check_against_measurements": {"summary": "The calculated electron barriers were compared with 84 published values, for cleanly laid metals and a few silicides on 16 semiconductors, and their difference between two semiconductors under one contact was 0.42 eV off (root mean square), or 0.38 eV without two partly finished cases. Diamond, SiC, GaN and ZnO were then set aside, as their barriers had been 0.6 to 1.2 eV off in separate checks of changing the contact, and on the other eleven it was 0.30 eV off, against 0.58 eV for predicting none, with barriers that were 0.16 eV too low on average, and nearly 0.4 eV on ZnS, ZnTe and CdTe. The difference between two contacts on one III–V crystal was worse than predicting none, and so was that between two nitrides or other such compounds on Si or Ge. On Ge, counting a later comparison, six of the seven contacts that were calculated under 0.35 eV measure 0.49 to 0.60. The ordered alloys, InAs, GaSb, AlSb, AlP, BP, BAs, BeTe, CdSe, the polar faces of CdS, compound contacts on any of these but Si and Ge, hole barriers, interface energies and the effect of changing the face are unchecked.", "properties": {"electron barrier": {"bar": "missed, with an error in a change of 0.42 eV, against a bar of 0.40 and 1.50 for predicting no change, once two partly finished cases are counted", "least_change_taken_as_resolved": "0.45 eV"}}, "failed": {"a barrier's change between two contacts on one III–V crystal": "an error in a change of 0.22 eV, against a bar of 0.40 and 0.17 for predicting no change", "a barrier's change between two nitrides or other such compounds on Si or Ge": "an error in a change of 0.36 eV, against a bar of 0.40 and 0.26 for predicting no change"}}, "notes": ["every interface is clean and at 0 K; the search lets the outer 3 to 4 Å of each crystal mix, which for a reactive metal can take up most or all of the contact, as that may be only 11 Å thick", "the search is short and can miss the lowest arrangement, and the barriers have no image lowering or band bending", "the k-mesh is shifted to leave out the zone's centre, so states at a band's very edge aren't sampled; a negative barrier means that the Fermi level lies in the band, and its size is rough", "VASP supplied the band edges' small steps from the k-mesh to the true extrema, and the spin–orbit shift", "the two mixed elements' chemical potentials differ as the energies of formation of AlSb and GaSb do, or as nearly as the contact allows", "AlGaSb₂ is an ordered crystal, which stands for the alloy with equal parts", "a parent compound's calculated gap is 0.2 to 0.4 eV too narrow, so this crystal's is probably narrower than the real alloy's"], "caution": "Some of these results are doubtful; see the notes after them.", "electron_barrier_eV": 0.16, "hole_barrier_eV": 0.69, "hse06_band_gap_eV": 0.85, "interface_energy_J_per_m2": 1.6, "interface_energy_with_no_reservoir_J_per_m2": 1.75, "values_are": "means over the cells", "cells_without_a_result": 0, "barrier_standard_error_eV": 0.17, "barrier_standard_error_is": "from these cells' scatter", "chemical_potentials_against_the_elements_eV": {"Al": -0.3, "Ga": -0.23, "Sb": -0.23, "Ti": -1.95, "N": -1.95}, "cells": [{"contact_face": "(100)", "contact_strains_percent": [-2.9, -2.9], "area_angstrom2": 76.0, "formula": "Al16Ga16N63Sb36Ti63", "electron_barrier_eV": 0.45, "hole_barrier_eV": 0.39, "interface_energy_J_per_m2": 1.2, "k_mesh": [4, 4, 1], "largest_force_eV_per_angstrom": 0.064, "relaxation_settled": true, "thickest_mixed_layer_angstrom": 0.0, "contact_atoms": 126, "contact_atoms_over_3.6_angstrom_from_the_semiconductors": 106, "structure_from_the_learned_potential": {"lattice_angstrom": [[8.716, 0.0, 0.0], [0.0, 8.716, 0.0], [2.911, 0.006, 43.418]], "species": ["N", "N", "N", "N", "N", "Ti", "Ti", "Ti", "Ti", "N", "N", "N", "N", "Ti", "Ti", "Ti", "Ti", "Ti", "Ti", "Ti", "Ti", "Ti", "Ti", "N", "N", "Ti", "Ti", "Ti", "N", "N", "Ti", "N", "N", "N", "N", "N", "Sb", "Sb", "Sb", "Sb", "Al", "Al", "Al", "Al", "Sb", "Sb", "Sb", "Sb", "Ga", "Ga", "Ga", "Ga", "Sb", "Sb", "Sb", "Sb", "Al", "Al", "Al", "Al", "Sb", "Sb", "Sb", "Sb", "Ga", "Ga", "Ga", "Ga", "Sb", "Sb", "Sb", "Sb", "Al", "Al", "Al", "Al", "Sb", "Sb", "Sb", "Sb", "Ga", "Ga", "Ga", "Ga", "Sb", "Sb", "Sb", "Sb", "Al", "Al", "Al", "Al", "Sb", "Sb", "Sb", "Sb", "Ga", "Ga", "Ga", "Ga", "Sb", "Sb", "Sb", "Sb", "N", "N", "N", "N", "N", "N", "N", "Ti", "Ti", "Ti", "Ti", "N", "N", "Ti", "Ti", "Ti", "Ti", "Ti", "Ti", "Ti", "Ti", "Ti", "Ti", "N", "N", "N", "N", "Ti", "Ti", "Ti", "Ti", "N", "N", "N", "N", "N", "N", "N", "N", "N", "N", "N", "N", "N", "N", "Ti", "Ti", "Ti", "Ti", "Ti", "Ti", "Ti", "Ti", "Ti", "N", "N", "N", "N", "N", "N", "N", "N", "N", "Ti", "Ti", "Ti", "Ti", "Ti", "Ti", "Ti", "Ti", "Ti", "N", "N", "N", "N", "N", "N", "N", "N", "N", "Ti", "Ti", "Ti", "Ti", "Ti", "Ti", "Ti", "Ti", "Ti"], "cartesian_positions_angstrom": [[8.718, 2.181, -17.445], [8.718, 7.984, -17.41], [8.718, 5.094, -17.41], [5.81, 2.181, -17.407], [2.91, 2.181, -17.408], [7.254, 0.717, -17.451], [1.462, 0.718, -17.454], [7.254, 3.647, -17.451], [1.462, 3.647, -17.453], [5.81, 7.989, -17.365], [5.81, 5.09, -17.366], [2.91, 7.989, -17.367], [2.91, 5.089, -17.367], [4.358, 0.711, -17.431], [4.358, 3.654, -17.432], [1.475, 6.54, -17.424], [7.241, 6.54, -17.42], [4.358, 6.54, -17.384], [8.718, 2.18, -15.448], [8.718, 7.991, -15.4], [8.717, 5.086, -15.4], [5.817, 2.181, -15.387], [2.902, 2.181, -15.387], [4.359, 3.616, -15.271], [4.359, 0.747, -15.271], [5.82, 5.074, -15.226], [5.82, 8.004, -15.227], [2.898, 8.004, -15.229], [7.287, 0.743, -15.258], [7.287, 3.622, -15.257], [2.898, 5.074, -15.228], [1.432, 0.742, -15.257], [1.432, 3.622, -15.257], [7.276, 6.54, -15.192], [1.444, 6.54, -15.193], [4.36, 6.54, -15.168], [5.806, 4.445, -12.282], [2.912, 4.445, -12.282], [5.804, 8.637, -12.281], [2.912, 8.642, -12.282], [6.36, 2.183, -10.869], [2.354, 2.185, -10.866], [2.365, 6.544, -10.702], [6.352, 6.541, -10.702], [8.713, 2.179, -9.467], [8.716, 6.537, -9.388], [4.358, 2.182, -9.114], [4.359, 6.54, -8.983], [-0.001, 0.014, -7.8], [-0.001, 4.342, -7.8], [4.357, 0.036, -7.603], [4.357, 4.327, -7.604], [6.537, 8.716, -6.152], [6.537, 4.358, -6.152], [2.179, 0.0, -6.152], [2.179, 4.358, -6.152], [6.537, 6.537, -4.608], [6.537, 2.179, -4.608], [2.179, 6.537, -4.608], [2.179, 2.179, -4.608], [8.716, 6.537, -3.064], [0.0, 2.179, -3.064], [4.358, 6.537, -3.064], [4.358, 2.179, -3.064], [0.0, 0.0, -1.532], [0.0, 4.358, -1.532], [4.358, 0.0, -1.532], [4.358, 4.358, -1.532], [6.537, 8.716, 0.0], [6.537, 4.358, 0.0], [2.179, 0.0, 0.0], [2.179, 4.358, 0.0], [6.537, 6.537, 1.544], [6.537, 2.179, 1.544], [2.179, 6.537, 1.544], [2.179, 2.179, 1.544], [8.716, 6.537, 3.088], [0.0, 2.179, 3.088], [4.358, 6.537, 3.088], [4.358, 2.179, 3.088], [0.0, 0.0, 4.62], [0.0, 4.358, 4.62], [4.358, 0.0, 4.62], [4.358, 4.358, 4.62], [6.537, 8.716, 6.152], [6.537, 4.358, 6.152], [2.179, 0.0, 6.152], [2.179, 4.358, 6.152], [6.574, 6.537, 7.602], [6.555, 2.179, 7.792], [2.133, 6.537, 7.601], [2.157, 2.179, 7.791], [4.353, 6.533, 8.967], [8.713, 6.533, 9.126], [4.356, 2.177, 9.385], [-0.002, 2.177, 9.483], [4.355, 8.524, 10.687], [4.361, 4.544, 10.69], [8.713, 8.539, 10.875], [0.002, 4.528, 10.878], [6.439, 7.978, 12.277], [2.27, 7.978, 12.277], [2.277, 5.093, 12.278], [6.445, 5.091, 12.278], [4.363, 6.544, 15.174], [4.363, 0.744, 15.19], [4.363, 3.629, 15.191], [1.444, 0.754, 15.255], [7.281, 0.753, 15.256], [1.444, 3.619, 15.257], [7.282, 3.62, 15.259], [5.828, 8.006, 15.232], [2.897, 8.005, 15.234], [5.828, 5.083, 15.233], [2.897, 5.082, 15.234], [1.439, 6.544, 15.272], [7.286, 6.544, 15.274], [0.004, 8.001, 15.396], [0.004, 5.086, 15.396], [5.816, 2.185, 15.402], [2.909, 2.185, 15.402], [0.004, 2.185, 15.45], [4.361, 6.544, 17.386], [4.361, 3.66, 17.423], [4.36, 0.711, 17.423], [1.474, 6.544, 17.438], [7.248, 6.544, 17.438], [5.812, 7.993, 17.369], [2.912, 7.993, 17.368], [5.812, 5.093, 17.37], [2.912, 5.093, 17.369], [7.254, 3.647, 17.456], [1.467, 3.647, 17.455], [1.467, 0.724, 17.455], [7.254, 0.724, 17.456], [0.004, 7.994, 17.412], [0.004, 5.093, 17.412], [5.807, 2.185, 17.411], [2.917, 2.185, 17.41], [0.004, 2.185, 17.446], [7.266, 0.731, 19.59], [7.266, 6.543, 19.588], [7.266, 3.639, 19.591], [4.363, 0.73, 19.574], [4.363, 6.543, 19.562], [4.363, 3.64, 19.574], [1.458, 0.731, 19.589], [1.458, 6.543, 19.585], [1.458, 3.639, 19.589], [2.91, 7.995, 19.52], [2.91, 5.094, 19.521], [2.909, 2.186, 19.527], [0.003, 7.996, 19.534], [0.003, 5.093, 19.535], [0.002, 2.186, 19.55], [5.812, 7.995, 19.522], [5.813, 5.094, 19.522], [5.813, 2.186, 19.527], [5.816, 7.995, 21.709], [5.816, 5.092, 21.709], [5.816, 2.186, 21.707], [2.912, 7.995, 21.704], [2.912, 5.093, 21.705], [2.912, 2.186, 21.7], [0.005, 7.995, 21.718], [0.005, 5.093, 21.717], [0.005, 2.186, 21.717], [1.458, 6.545, 21.713], [1.458, 3.64, 21.712], [1.458, 0.733, 21.712], [7.268, 6.545, 21.718], [7.268, 3.641, 21.713], [7.268, 0.732, 21.713], [4.364, 6.545, 21.708], [4.363, 3.641, 21.71], [4.363, 0.732, 21.71], [4.366, 6.545, 23.839], [4.365, 3.641, 23.828], [4.365, 0.732, 23.828], [1.458, 6.545, 23.844], [1.458, 3.642, 23.831], [1.458, 0.732, 23.832], [7.269, 6.545, 23.858], [7.269, 3.642, 23.838], [7.269, 0.732, 23.838], [0.003, 5.095, 23.904], [0.004, 2.188, 23.891], [0.002, 7.997, 23.905], [5.818, 5.095, 23.902], [5.817, 2.188, 23.89], [5.818, 7.997, 23.902], [2.911, 5.095, 23.895], [2.911, 2.188, 23.872], [2.911, 7.997, 23.896]]}, "structure_relaxed_in_r2scan": {"lattice_angstrom": [[8.716, 0.0, 0.0], [0.0, 8.716, 0.0], [2.913, 0.002, 43.454]], "species": ["N", "N", "N", "N", "N", "Ti", "Ti", "Ti", "Ti", "N", "N", "N", "N", "Ti", "Ti", "Ti", "Ti", "Ti", "Ti", "Ti", "Ti", "Ti", "Ti", "N", "N", "Ti", "Ti", "Ti", "N", "N", "Ti", "N", "N", "N", "N", "N", "Sb", "Sb", "Sb", "Sb", "Al", "Al", "Al", "Al", "Sb", "Sb", "Sb", "Sb", "Ga", "Ga", "Ga", "Ga", "Sb", "Sb", "Sb", "Sb", "Al", "Al", "Al", "Al", "Sb", "Sb", "Sb", "Sb", "Ga", "Ga", "Ga", "Ga", "Sb", "Sb", "Sb", "Sb", "Al", "Al", "Al", "Al", "Sb", "Sb", "Sb", "Sb", "Ga", "Ga", "Ga", "Ga", "Sb", "Sb", "Sb", "Sb", "Al", "Al", "Al", "Al", "Sb", "Sb", "Sb", "Sb", "Ga", "Ga", "Ga", "Ga", "Sb", "Sb", "Sb", "Sb", "N", "N", "N", "N", "N", "N", "N", "Ti", "Ti", "Ti", "Ti", "N", "N", "Ti", "Ti", "Ti", "Ti", "Ti", "Ti", "Ti", "Ti", "Ti", "Ti", "N", "N", "N", "N", "Ti", "Ti", "Ti", "Ti", "N", "N", "N", "N", "N", "N", "N", "N", "N", "N", "N", "N", "N", "N", "Ti", "Ti", "Ti", "Ti", "Ti", "Ti", "Ti", "Ti", "Ti", "N", "N", "N", "N", "N", "N", "N", "N", "N", "Ti", "Ti", "Ti", "Ti", "Ti", "Ti", "Ti", "Ti", "Ti", "N", "N", "N", "N", "N", "N", "N", "N", "N", "Ti", "Ti", "Ti", "Ti", "Ti", "Ti", "Ti", "Ti", "Ti"], "cartesian_positions_angstrom": [[8.716, 2.182, -17.453], [8.716, 7.985, -17.435], [8.716, 5.095, -17.435], [5.804, 2.181, -17.439], [2.91, 2.182, -17.437], [7.249, 0.712, -17.419], [1.465, 0.71, -17.418], [7.249, 3.65, -17.419], [1.465, 3.653, -17.418], [5.808, 7.99, -17.417], [5.808, 5.09, -17.417], [2.907, 7.99, -17.416], [2.907, 5.09, -17.416], [4.357, 0.7, -17.396], [4.358, 3.663, -17.396], [1.481, 6.54, -17.386], [7.237, 6.54, -17.385], [4.355, 6.54, -17.344], [8.714, 2.182, -15.422], [8.714, 7.998, -15.384], [8.714, 5.081, -15.384], [5.825, 2.182, -15.375], [2.891, 2.182, -15.378], [4.357, 3.619, -15.282], [4.357, 0.744, -15.282], [5.824, 5.068, -15.221], [5.824, 8.012, -15.22], [2.892, 8.011, -15.216], [7.278, 0.74, -15.269], [7.278, 3.624, -15.269], [2.892, 5.068, -15.217], [1.437, 0.74, -15.268], [1.437, 3.623, -15.268], [7.272, 6.54, -15.212], [1.443, 6.54, -15.213], [4.356, 6.54, -15.182], [5.8, 4.449, -12.293], [2.916, 4.454, -12.29], [5.801, 8.627, -12.292], [2.917, 8.623, -12.29], [6.372, 2.18, -10.888], [2.35, 2.18, -10.889], [2.348, 6.538, -10.695], [6.365, 6.538, -10.699], [8.72, 2.179, -9.457], [8.713, 6.537, -9.355], [4.36, 2.18, -9.138], [4.358, 6.538, -8.995], [-0.0, 0.02, -7.782], [-0.0, 4.338, -7.782], [4.358, 0.034, -7.609], [4.358, 4.326, -7.609], [6.537, 8.716, -6.152], [6.537, 4.358, -6.152], [2.179, 0.0, -6.152], [2.179, 4.358, -6.152], [6.537, 6.537, -4.608], [6.537, 2.179, -4.608], [2.179, 6.537, -4.608], [2.179, 2.179, -4.608], [8.716, 6.537, -3.064], [0.0, 2.179, -3.064], [4.358, 6.537, -3.064], [4.358, 2.179, -3.064], [0.0, 0.0, -1.532], [0.0, 4.358, -1.532], [4.358, 0.0, -1.532], [4.358, 4.358, -1.532], [6.537, 8.716, 0.0], [6.537, 4.358, 0.0], [2.179, 0.0, 0.0], [2.179, 4.358, 0.0], [6.537, 6.537, 1.544], [6.537, 2.179, 1.544], [2.179, 6.537, 1.544], [2.179, 2.179, 1.544], [8.716, 6.537, 3.088], [0.0, 2.179, 3.088], [4.358, 6.537, 3.088], [4.358, 2.179, 3.088], [0.0, 0.0, 4.62], [0.0, 4.358, 4.62], [4.358, 0.0, 4.62], [4.358, 4.358, 4.62], [6.537, 8.716, 6.152], [6.537, 4.358, 6.152], [2.179, 0.0, 6.152], [2.179, 4.358, 6.152], [6.58, 6.538, 7.624], [6.565, 2.179, 7.794], [2.138, 6.538, 7.623], [2.152, 2.179, 7.793], [4.359, 6.539, 9.001], [8.717, 6.538, 9.179], [4.358, 2.182, 9.367], [0.001, 2.182, 9.492], [4.358, 8.552, 10.689], [4.358, 4.528, 10.69], [8.717, 8.555, 10.914], [0.001, 4.524, 10.916], [6.427, 7.98, 12.281], [2.291, 7.98, 12.283], [2.291, 5.102, 12.283], [6.428, 5.102, 12.282], [4.364, 6.542, 15.172], [4.363, 0.739, 15.201], [4.363, 3.628, 15.201], [1.447, 0.746, 15.254], [7.28, 0.746, 15.251], [1.447, 3.622, 15.254], [7.28, 3.622, 15.252], [5.833, 8.009, 15.202], [2.893, 8.009, 15.206], [5.833, 5.074, 15.202], [2.893, 5.074, 15.207], [1.442, 6.542, 15.268], [7.284, 6.542, 15.266], [0.006, 8.01, 15.363], [0.006, 5.073, 15.363], [5.82, 2.184, 15.373], [2.905, 2.184, 15.372], [0.006, 2.184, 15.406], [4.366, 6.542, 17.333], [4.364, 3.665, 17.376], [4.364, 0.702, 17.375], [1.484, 6.542, 17.382], [7.24, 6.542, 17.38], [5.814, 7.992, 17.402], [2.913, 7.992, 17.404], [5.814, 5.092, 17.402], [2.913, 5.091, 17.404], [7.252, 3.651, 17.403], [1.474, 3.65, 17.405], [1.474, 0.718, 17.404], [7.252, 0.716, 17.402], [0.005, 7.989, 17.423], [0.005, 5.095, 17.423], [5.809, 2.184, 17.422], [2.918, 2.184, 17.423], [0.005, 2.184, 17.438], [7.267, 0.728, 19.551], [7.266, 6.542, 19.546], [7.267, 3.64, 19.552], [4.363, 0.729, 19.54], [4.365, 6.542, 19.537], [4.363, 3.639, 19.54], [1.462, 0.73, 19.551], [1.461, 6.542, 19.545], [1.462, 3.638, 19.552], [2.914, 7.99, 19.639], [2.914, 5.095, 19.638], [2.912, 2.184, 19.614], [0.007, 7.994, 19.616], [0.007, 5.09, 19.616], [0.004, 2.184, 19.622], [5.813, 7.993, 19.644], [5.813, 5.091, 19.644], [5.817, 2.184, 19.599], [5.816, 7.992, 21.721], [5.816, 5.092, 21.72], [5.816, 2.184, 21.715], [2.912, 7.995, 21.732], [2.912, 5.089, 21.731], [2.91, 2.184, 21.717], [0.004, 7.994, 21.714], [0.004, 5.09, 21.714], [0.007, 2.184, 21.719], [1.459, 6.542, 21.713], [1.458, 3.64, 21.718], [1.458, 0.728, 21.717], [7.272, 6.542, 21.716], [7.268, 3.635, 21.724], [7.268, 0.732, 21.723], [4.36, 6.542, 21.713], [4.365, 3.635, 21.715], [4.365, 0.733, 21.714], [4.367, 6.542, 23.897], [4.366, 3.639, 23.885], [4.366, 0.728, 23.885], [1.457, 6.542, 23.897], [1.456, 3.638, 23.886], [1.456, 0.729, 23.885], [7.269, 6.542, 23.9], [7.27, 3.639, 23.892], [7.27, 0.729, 23.891], [0.003, 5.093, 23.805], [0.005, 2.184, 23.82], [0.003, 7.991, 23.805], [5.821, 5.091, 23.796], [5.817, 2.184, 23.833], [5.821, 7.993, 23.797], [2.911, 5.088, 23.829], [2.912, 2.184, 23.816], [2.911, 7.995, 23.829]]}}, {"contact_face": "(100)", "contact_strains_percent": [3.0, 3.0], "area_angstrom2": 38.0, "formula": "Al10Ga8N28Sb16Ti28", "electron_barrier_eV": -0.12, "hole_barrier_eV": 0.97, "interface_energy_J_per_m2": 1.73, "k_mesh": [4, 4, 1], "largest_force_eV_per_angstrom": 0.122, "relaxation_settled": true, "thickest_mixed_layer_angstrom": 0.0, "contact_atoms": 56, "contact_atoms_over_3.6_angstrom_from_the_semiconductors": 40, "structure_from_the_learned_potential": {"lattice_angstrom": [[4.358, 4.358, 0.0], [-4.358, 4.358, 0.0], [-0.016, 4.345, 40.801]], "species": ["N", "N", "N", "N", "Ti", "Ti", "Ti", "Ti", "Ti", "Ti", "Ti", "Ti", "N", "N", "N", "N", "Al", "Al", "Sb", "Sb", "Ga", "Ga", "Sb", "Sb", "Al", "Al", "Sb", "Sb", "Ga", "Ga", "Sb", "Sb", "Al", "Al", "Sb", "Sb", "Ga", "Ga", "Sb", "Sb", "Al", "Al", "Sb", "Sb", "Ga", "Ga", "Sb", "Sb", "Al", "Al", "N", "N", "N", "N", "Ti", "Ti", "Ti", "Ti", "Ti", "Ti", "Ti", "Ti", "N", "N", "N", "N", "N", "N", "N", "N", "Ti", "Ti", "Ti", "Ti", "N", "N", "N", "N", "Ti", "Ti", "Ti", "Ti", "N", "N", "N", "N", "Ti", "Ti", "Ti", "Ti"], "cartesian_positions_angstrom": [[2.179, 4.364, -14.714], [-0.001, 2.184, -14.649], [-0.001, 6.542, -14.65], [-2.179, 4.363, -14.637], [-0.016, 0.006, -14.663], [0.012, 4.366, -14.663], [2.178, 2.211, -14.642], [-2.182, 2.162, -14.643], [2.179, 4.364, -12.724], [-2.18, 4.364, -12.661], [0.002, 2.186, -12.651], [0.0, 6.545, -12.651], [-0.031, 4.365, -12.585], [-4.326, 4.365, -12.584], [2.179, 2.206, -12.43], [2.179, 6.526, -12.431], [2.181, 2.88, -10.566], [2.183, 5.851, -10.569], [0.004, 6.545, -9.232], [0.006, 2.183, -9.229], [0.032, 0.006, -7.687], [-0.034, 4.365, -7.69], [2.179, 4.358, -6.152], [-2.179, 4.358, -6.152], [2.179, 2.179, -4.608], [2.179, 6.537, -4.608], [0.0, 6.537, -3.064], [0.0, 2.179, -3.064], [0.0, 0.0, -1.532], [0.0, 4.358, -1.532], [2.179, 4.358, 0.0], [-2.179, 4.358, 0.0], [2.179, 2.179, 1.544], [2.179, 6.537, 1.544], [0.0, 6.537, 3.088], [0.0, 2.179, 3.088], [0.0, 0.0, 4.62], [0.0, 4.358, 4.62], [2.179, 4.358, 6.152], [-2.179, 4.358, 6.152], [2.207, 2.179, 7.678], [2.142, 6.537, 7.679], [-0.004, 2.172, 9.168], [-0.006, 6.532, 9.281], [-0.003, 0.061, 10.758], [-0.0, 4.284, 10.759], [-2.182, 4.341, 12.304], [2.177, 4.352, 12.307], [1.46, 6.525, 13.647], [-1.505, 6.526, 13.647], [-2.18, 6.529, 15.51], [2.14, 6.528, 15.513], [-0.021, 0.021, 15.667], [-0.021, 4.318, 15.668], [-2.2, 4.347, 15.733], [2.159, 4.347, 15.734], [-0.023, 2.168, 15.744], [-0.02, 6.53, 15.808], [2.178, 2.169, 17.726], [2.134, 6.528, 17.727], [-0.023, 4.359, 17.746], [4.335, 4.337, 17.747], [-0.022, 2.169, 17.72], [2.158, 4.348, 17.733], [-2.2, 4.348, 17.732], [-0.022, 6.527, 17.796], [-0.019, 4.344, 19.858], [2.157, 2.17, 19.847], [2.162, 6.528, 19.847], [4.338, 4.353, 19.858], [2.158, 4.35, 19.822], [-0.021, 6.529, 19.841], [-0.021, 2.171, 19.823], [-2.2, 4.35, 19.82], [-0.018, 2.17, 21.94], [-2.198, 4.349, 21.932], [2.161, 4.349, 21.945], [-0.019, 6.528, 21.951], [2.157, 2.173, 21.943], [-0.018, 4.349, 21.943], [4.336, 4.352, 21.943], [2.161, 6.528, 21.943], [4.336, 4.35, 24.026], [2.162, 6.526, 24.037], [2.162, 2.174, 24.037], [-0.013, 4.35, 24.026], [-2.198, 4.352, 24.045], [-0.019, 2.172, 24.064], [-0.019, 6.53, 24.066], [2.16, 4.351, 24.064]]}, "structure_relaxed_in_r2scan": {"lattice_angstrom": [[4.358, 4.358, 0.0], [-4.358, 4.358, 0.0], [-0.017, 4.347, 40.717]], "species": ["N", "N", "N", "N", "Ti", "Ti", "Ti", "Ti", "Ti", "Ti", "Ti", "Ti", "N", "N", "N", "N", "Al", "Al", "Sb", "Sb", "Ga", "Ga", "Sb", "Sb", "Al", "Al", "Sb", "Sb", "Ga", "Ga", "Sb", "Sb", "Al", "Al", "Sb", "Sb", "Ga", "Ga", "Sb", "Sb", "Al", "Al", "Sb", "Sb", "Ga", "Ga", "Sb", "Sb", "Al", "Al", "N", "N", "N", "N", "Ti", "Ti", "Ti", "Ti", "Ti", "Ti", "Ti", "Ti", "N", "N", "N", "N", "N", "N", "N", "N", "Ti", "Ti", "Ti", "Ti", "N", "N", "N", "N", "Ti", "Ti", "Ti", "Ti", "N", "N", "N", "N", "Ti", "Ti", "Ti", "Ti"], "cartesian_positions_angstrom": [[2.18, 4.362, -14.697], [0.0, 2.183, -14.619], [0.0, 6.541, -14.62], [-2.178, 4.362, -14.602], [-0.02, 0.002, -14.662], [0.022, 4.362, -14.662], [2.175, 2.192, -14.651], [-2.175, 2.175, -14.651], [2.18, 4.362, -12.739], [-2.179, 4.362, -12.664], [0.0, 2.183, -12.662], [0.001, 6.541, -12.664], [-0.018, 4.361, -12.561], [-4.339, 4.363, -12.561], [2.18, 2.201, -12.375], [2.18, 6.523, -12.375], [2.179, 2.896, -10.552], [2.18, 5.827, -10.552], [-0.0, 6.539, -9.208], [0.0, 2.181, -9.207], [0.036, 0.002, -7.675], [-0.035, 4.36, -7.675], [2.179, 4.358, -6.152], [-2.179, 4.358, -6.152], [2.179, 2.179, -4.608], [2.179, 6.537, -4.608], [0.0, 6.537, -3.064], [0.0, 2.179, -3.064], [0.0, 0.0, -1.532], [0.0, 4.358, -1.532], [2.179, 4.358, 0.0], [-2.179, 4.358, 0.0], [2.179, 2.179, 1.544], [2.179, 6.537, 1.544], [0.0, 6.537, 3.088], [0.0, 2.179, 3.088], [0.0, 0.0, 4.62], [0.0, 4.358, 4.62], [2.179, 4.358, 6.152], [-2.179, 4.358, 6.152], [2.207, 2.179, 7.692], [2.144, 6.537, 7.693], [-0.004, 2.176, 9.169], [-0.005, 6.534, 9.288], [-0.008, 0.067, 10.755], [-0.008, 4.285, 10.755], [-2.188, 4.352, 12.29], [2.171, 4.355, 12.291], [1.447, 6.532, 13.639], [-1.474, 6.532, 13.639], [-2.175, 6.531, 15.461], [2.146, 6.531, 15.462], [-0.014, 0.012, 15.652], [-0.016, 4.332, 15.652], [-2.194, 4.352, 15.753], [2.164, 4.351, 15.754], [-0.015, 2.172, 15.754], [-0.014, 6.53, 15.83], [2.17, 2.167, 17.742], [2.157, 6.535, 17.742], [-0.016, 4.371, 17.754], [4.343, 4.332, 17.754], [-0.015, 2.172, 17.693], [2.164, 4.351, 17.711], [-2.194, 4.351, 17.709], [-0.015, 6.53, 17.788], [-0.015, 4.346, 19.846], [2.161, 2.174, 19.832], [2.166, 6.528, 19.832], [4.342, 4.356, 19.846], [2.163, 4.35, 19.772], [-0.016, 6.53, 19.796], [-0.015, 2.172, 19.771], [-2.194, 4.351, 19.779], [-0.016, 2.172, 21.9], [-2.195, 4.351, 21.897], [2.163, 4.351, 21.908], [-0.016, 6.53, 21.912], [2.154, 2.181, 21.904], [-0.02, 4.354, 21.904], [4.346, 4.347, 21.904], [2.172, 6.52, 21.904], [4.337, 4.351, 23.963], [2.165, 6.527, 23.976], [2.162, 2.174, 23.976], [-0.012, 4.35, 23.963], [-2.195, 4.35, 24.013], [-0.016, 2.172, 24.037], [-0.016, 6.53, 24.029], [2.162, 4.35, 24.037]]}}, {"contact_face": "(110)", "contact_strains_percent": [3.0, -2.9], "area_angstrom2": 76.0, "formula": "Al18Ga16N54Sb32Ti55", "electron_barrier_eV": 0.15, "hole_barrier_eV": 0.69, "interface_energy_J_per_m2": 1.86, "rough_electron_barriers_at_the_semiconductors_upper_and_lower_faces_from_the_field_in_its_middle_eV": [0.45, -0.15], "k_mesh": [4, 4, 1], "largest_force_eV_per_angstrom": 0.065, "relaxation_settled": true, "thickest_mixed_layer_angstrom": 0.1, "contact_atoms": 109, "contact_atoms_over_3.6_angstrom_from_the_semiconductors": 73, "structure_from_the_learned_potential": {"lattice_angstrom": [[8.716, 0.0, 0.0], [0.0, 8.716, 0.0], [-2.182, 0.642, 38.937]], "species": ["N", "N", "Ti", "Ti", "Ti", "Ti", "Ti", "Ti", "N", "N", "N", "N", "Ti", "Ti", "Ti", "Ti", "N", "N", "N", "N", "N", "N", "Ti", "Ti", "Ti", "Ti", "Ti", "Ti", "Ti", "Ti", "N", "N", "N", "N", "N", "N", "Al", "Al", "Al", "Al", "Sb", "Sb", "Sb", "Sb", "Ga", "Ga", "Ga", "Ga", "Sb", "Sb", "Sb", "Sb", "Al", "Al", "Al", "Al", "Sb", "Sb", "Sb", "Sb", "Ga", "Ga", "Ga", "Ga", "Sb", "Sb", "Sb", "Sb", "Al", "Al", "Al", "Al", "Sb", "Sb", "Sb", "Sb", "Ga", "Ga", "Ga", "Ga", "Sb", "Sb", "Sb", "Sb", "Al", "Al", "Al", "Al", "Sb", "Sb", "Sb", "Sb", "Ga", "Ga", "Ga", "Ga", "Sb", "Sb", "Sb", "Sb", "Ti", "Al", "Al", "N", "Ti", "Ti", "N", "N", "N", "N", "Ti", "Ti", "N", "Ti", "Ti", "Ti", "Ti", "N", "N", "N", "Ti", "N", "N", "N", "Ti", "Ti", "Ti", "N", "N", "N", "Ti", "Ti", "Ti", "Ti", "N", "N", "N", "Ti", "Ti", "N", "N", "N", "N", "N", "N", "Ti", "Ti", "Ti", "Ti", "Ti", "Ti", "N", "N", "N", "N", "N", "N", "Ti", "Ti", "Ti", "Ti", "Ti", "Ti", "N", "N", "N", "N", "N", "N", "Ti", "Ti", "Ti", "Ti", "Ti", "Ti"], "cartesian_positions_angstrom": [[2.187, 8.76, -15.132], [6.545, 8.76, -15.13], [4.364, 5.854, -15.079], [0.007, 5.854, -15.079], [0.007, 2.951, -15.079], [4.364, 2.951, -15.079], [4.365, 8.762, -15.078], [0.008, 8.762, -15.078], [2.186, 2.949, -15.087], [2.186, 5.852, -15.087], [6.545, 5.852, -15.086], [6.545, 2.949, -15.085], [6.544, 7.336, -13.603], [2.186, 7.336, -13.604], [6.544, 1.467, -13.601], [2.186, 1.467, -13.602], [4.366, 7.316, -13.594], [0.008, 7.316, -13.594], [0.008, 1.486, -13.592], [4.366, 1.486, -13.592], [0.008, 4.4, -13.558], [4.366, 4.4, -13.558], [2.185, 4.4, -13.492], [6.544, 4.4, -13.492], [0.008, 2.894, -12.203], [0.01, 5.905, -12.205], [4.367, 5.905, -12.205], [4.366, 2.894, -12.203], [4.369, 8.758, -12.15], [0.011, 8.757, -12.15], [6.545, 5.867, -12.106], [2.187, 5.867, -12.106], [6.546, 2.932, -12.101], [2.188, 2.932, -12.101], [2.191, 8.756, -11.874], [6.549, 8.756, -11.873], [2.19, 7.169, -10.786], [6.549, 7.169, -10.786], [6.544, 1.626, -10.788], [2.186, 1.626, -10.788], [0.013, 6.572, -9.288], [4.371, 6.572, -9.288], [0.008, 2.159, -9.279], [4.366, 2.159, -9.279], [0.0, 0.002, -7.672], [-0.0, 4.372, -7.677], [4.358, 0.002, -7.672], [4.358, 4.372, -7.677], [6.537, 8.716, -6.152], [6.537, 4.358, -6.152], [2.179, 0.0, -6.152], [2.179, 4.358, -6.152], [6.537, 6.537, -4.608], [6.537, 2.179, -4.608], [2.179, 6.537, -4.608], [2.179, 2.179, -4.608], [8.716, 6.537, -3.064], [0.0, 2.179, -3.064], [4.358, 6.537, -3.064], [4.358, 2.179, -3.064], [0.0, 0.0, -1.532], [0.0, 4.358, -1.532], [4.358, 0.0, -1.532], [4.358, 4.358, -1.532], [6.537, 8.716, 0.0], [6.537, 4.358, 0.0], [2.179, 0.0, 0.0], [2.179, 4.358, 0.0], [6.537, 6.537, 1.544], [6.537, 2.179, 1.544], [2.179, 6.537, 1.544], [2.179, 2.179, 1.544], [8.716, 6.537, 3.088], [0.0, 2.179, 3.088], [4.358, 6.537, 3.088], [4.358, 2.179, 3.088], [0.0, 0.0, 4.62], [0.0, 4.358, 4.62], [4.358, 0.0, 4.62], [4.358, 4.358, 4.62], [6.537, 8.716, 6.152], [6.537, 4.358, 6.152], [2.179, 0.0, 6.152], [2.179, 4.358, 6.152], [6.568, 6.541, 7.641], [6.56, 2.175, 7.724], [2.139, 6.541, 7.64], [2.152, 2.175, 7.724], [4.353, 6.636, 9.084], [8.711, 6.504, 9.191], [4.355, 2.11, 9.286], [8.714, 2.128, 9.363], [4.357, 4.452, 10.521], [8.712, 4.386, 10.805], [8.711, 8.585, 10.842], [4.353, 8.624, 10.849], [2.421, 4.774, 12.326], [6.288, 4.768, 12.328], [6.521, 8.368, 12.373], [2.183, 8.368, 12.373], [-0.002, 5.011, 13.476], [-0.002, 2.024, 13.486], [4.359, 2.117, 13.536], [-0.001, 6.452, 14.745], [2.317, 6.494, 14.761], [6.402, 6.493, 14.763], [-0.0, 3.557, 14.775], [4.358, 6.492, 14.822], [4.358, 3.549, 14.841], [0.0, 0.71, 14.843], [2.264, 3.567, 14.853], [6.455, 3.566, 14.855], [4.359, 0.726, 14.851], [6.524, 0.722, 14.887], [2.194, 0.722, 14.886], [-0.0, 7.913, 16.134], [4.358, 7.974, 16.198], [6.535, 7.939, 16.242], [2.183, 7.94, 16.242], [2.202, 5.055, 16.257], [4.358, 5.03, 16.222], [6.517, 5.055, 16.259], [2.179, 2.142, 16.327], [6.54, 2.142, 16.328], [-0.001, 5.033, 16.29], [0.0, 2.17, 16.304], [4.358, 2.135, 16.365], [0.003, 6.501, 17.768], [0.003, 0.671, 17.786], [4.361, 6.498, 17.79], [2.182, 6.499, 17.753], [6.538, 6.499, 17.754], [6.54, 3.604, 17.785], [2.178, 3.604, 17.785], [0.002, 3.601, 17.822], [4.361, 0.666, 17.822], [4.36, 3.607, 17.83], [2.183, 0.674, 17.792], [6.535, 0.674, 17.792], [2.18, 2.139, 19.306], [6.543, 2.138, 19.306], [2.183, 5.052, 19.3], [6.54, 5.052, 19.3], [2.18, 7.939, 19.299], [6.542, 7.939, 19.299], [4.36, 5.047, 19.318], [0.001, 5.05, 19.309], [4.36, 7.948, 19.311], [0.002, 7.941, 19.294], [4.36, 2.138, 19.327], [0.001, 2.144, 19.314], [0.004, 3.595, 20.823], [4.362, 3.594, 20.828], [0.004, 6.494, 20.819], [4.362, 6.494, 20.824], [0.004, 0.682, 20.807], [4.362, 0.682, 20.818], [2.181, 6.494, 20.813], [6.541, 6.494, 20.813], [2.18, 0.681, 20.81], [6.542, 0.681, 20.81], [2.182, 3.598, 20.817], [6.54, 3.598, 20.817], [6.542, 5.043, 22.336], [2.183, 5.043, 22.336], [6.542, 7.946, 22.329], [2.183, 7.946, 22.329], [6.542, 2.138, 22.327], [2.183, 2.138, 22.327], [0.003, 7.95, 22.324], [4.361, 7.95, 22.327], [0.002, 2.136, 22.325], [4.36, 2.137, 22.328], [0.003, 5.045, 22.337], [4.361, 5.044, 22.338]]}, "structure_relaxed_in_r2scan": {"lattice_angstrom": [[8.716, 0.0, 0.0], [0.0, 8.716, 0.0], [-2.183, 0.657, 38.953]], "species": ["N", "N", "Ti", "Ti", "Ti", "Ti", "Ti", "Ti", "N", "N", "N", "N", "Ti", "Ti", "Ti", "Ti", "N", "N", "N", "N", "N", "N", "Ti", "Ti", "Ti", "Ti", "Ti", "Ti", "Ti", "Ti", "N", "N", "N", "N", "N", "N", "Al", "Al", "Al", "Al", "Sb", "Sb", "Sb", "Sb", "Ga", "Ga", "Ga", "Ga", "Sb", "Sb", "Sb", "Sb", "Al", "Al", "Al", "Al", "Sb", "Sb", "Sb", "Sb", "Ga", "Ga", "Ga", "Ga", "Sb", "Sb", "Sb", "Sb", "Al", "Al", "Al", "Al", "Sb", "Sb", "Sb", "Sb", "Ga", "Ga", "Ga", "Ga", "Sb", "Sb", "Sb", "Sb", "Al", "Al", "Al", "Al", "Sb", "Sb", "Sb", "Sb", "Ga", "Ga", "Ga", "Ga", "Sb", "Sb", "Sb", "Sb", "Ti", "Al", "Al", "N", "Ti", "Ti", "N", "N", "N", "N", "Ti", "Ti", "N", "Ti", "Ti", "Ti", "Ti", "N", "N", "N", "Ti", "N", "N", "N", "Ti", "Ti", "Ti", "N", "N", "N", "Ti", "Ti", "Ti", "Ti", "N", "N", "N", "Ti", "Ti", "N", "N", "N", "N", "N", "N", "Ti", "Ti", "Ti", "Ti", "Ti", "Ti", "N", "N", "N", "N", "N", "N", "Ti", "Ti", "Ti", "Ti", "Ti", "Ti", "N", "N", "N", "N", "N", "N", "Ti", "Ti", "Ti", "Ti", "Ti", "Ti"], "cartesian_positions_angstrom": [[2.185, 8.751, -15.155], [6.544, 8.75, -15.155], [4.369, 5.832, -15.104], [0.001, 5.832, -15.104], [0.01, 2.953, -15.092], [4.361, 2.953, -15.092], [4.372, 8.75, -15.104], [-0.002, 8.75, -15.104], [2.185, 2.935, -15.11], [2.185, 5.846, -15.109], [6.544, 5.848, -15.105], [6.544, 2.935, -15.107], [6.544, 7.328, -13.662], [2.185, 7.33, -13.67], [6.544, 1.456, -13.666], [2.186, 1.454, -13.666], [4.364, 7.306, -13.618], [0.007, 7.306, -13.618], [0.007, 1.478, -13.618], [4.364, 1.478, -13.618], [0.003, 4.392, -13.586], [4.368, 4.392, -13.586], [2.185, 4.393, -13.523], [6.544, 4.394, -13.517], [0.002, 2.906, -12.238], [0.011, 5.877, -12.243], [4.36, 5.877, -12.243], [4.368, 2.906, -12.238], [4.367, 8.752, -12.221], [0.004, 8.752, -12.221], [6.544, 5.868, -12.141], [2.185, 5.874, -12.144], [6.544, 2.915, -12.136], [2.185, 2.913, -12.14], [2.185, 8.75, -11.814], [6.544, 8.748, -11.81], [2.185, 7.131, -10.8], [6.543, 7.126, -10.799], [6.543, 1.65, -10.798], [2.184, 1.652, -10.8], [0.006, 6.569, -9.303], [4.362, 6.569, -9.303], [0.005, 2.176, -9.294], [4.362, 2.176, -9.294], [0.001, 0.008, -7.69], [0.0, 4.374, -7.679], [4.358, 0.008, -7.69], [4.358, 4.374, -7.679], [6.537, 8.716, -6.152], [6.537, 4.358, -6.152], [2.179, 0.0, -6.152], [2.179, 4.358, -6.152], [6.537, 6.537, -4.608], [6.537, 2.179, -4.608], [2.179, 6.537, -4.608], [2.179, 2.179, -4.608], [8.716, 6.537, -3.064], [0.0, 2.179, -3.064], [4.358, 6.537, -3.064], [4.358, 2.179, -3.064], [0.0, 0.0, -1.532], [0.0, 4.358, -1.532], [4.358, 0.0, -1.532], [4.358, 4.358, -1.532], [6.537, 8.716, 0.0], [6.537, 4.358, 0.0], [2.179, 0.0, 0.0], [2.179, 4.358, 0.0], [6.537, 6.537, 1.544], [6.537, 2.179, 1.544], [2.179, 6.537, 1.544], [2.179, 2.179, 1.544], [8.716, 6.537, 3.088], [0.0, 2.179, 3.088], [4.358, 6.537, 3.088], [4.358, 2.179, 3.088], [0.0, 0.0, 4.62], [0.0, 4.358, 4.62], [4.358, 0.0, 4.62], [4.358, 4.358, 4.62], [6.537, 8.716, 6.152], [6.537, 4.358, 6.152], [2.179, 0.0, 6.152], [2.179, 4.358, 6.152], [6.573, 6.54, 7.657], [6.562, 2.172, 7.745], [2.143, 6.54, 7.657], [2.156, 2.172, 7.745], [4.358, 6.66, 9.095], [8.717, 6.465, 9.203], [4.359, 2.118, 9.295], [8.717, 2.136, 9.371], [4.36, 4.471, 10.53], [8.717, 4.356, 10.894], [8.716, 8.568, 10.841], [4.358, 8.647, 10.896], [2.505, 4.767, 12.421], [6.215, 4.767, 12.421], [6.543, 8.362, 12.385], [2.174, 8.362, 12.385], [0.002, 4.933, 13.492], [0.002, 2.01, 13.49], [4.361, 2.223, 13.561], [0.002, 6.41, 14.766], [2.266, 6.48, 14.81], [6.455, 6.48, 14.81], [0.002, 3.536, 14.864], [4.36, 6.483, 14.916], [4.36, 3.547, 14.976], [0.002, 0.744, 14.901], [2.25, 3.588, 14.923], [6.471, 3.588, 14.923], [4.36, 0.771, 14.88], [6.482, 0.715, 14.919], [2.239, 0.715, 14.919], [0.002, 7.918, 16.163], [4.36, 7.95, 16.219], [6.537, 7.942, 16.246], [2.184, 7.942, 16.246], [2.201, 5.053, 16.286], [4.361, 5.053, 16.272], [6.52, 5.053, 16.286], [2.181, 2.144, 16.353], [6.541, 2.144, 16.353], [0.002, 5.037, 16.34], [0.002, 2.174, 16.363], [4.361, 2.142, 16.428], [0.002, 6.507, 17.801], [0.002, 0.668, 17.814], [4.36, 6.508, 17.823], [2.199, 6.51, 17.778], [6.521, 6.51, 17.777], [6.522, 3.596, 17.832], [2.198, 3.596, 17.832], [0.002, 3.605, 17.854], [4.36, 0.67, 17.855], [4.36, 3.609, 17.868], [2.129, 0.671, 17.795], [6.592, 0.671, 17.795], [2.179, 2.139, 19.332], [6.543, 2.139, 19.332], [2.181, 5.062, 19.324], [6.541, 5.062, 19.324], [2.18, 7.942, 19.316], [6.542, 7.942, 19.316], [4.361, 5.04, 19.348], [0.003, 5.045, 19.335], [4.361, 7.962, 19.349], [0.002, 7.934, 19.33], [4.361, 2.14, 19.386], [0.003, 2.16, 19.359], [0.002, 3.6, 20.835], [4.36, 3.602, 20.838], [0.002, 6.501, 20.828], [4.36, 6.498, 20.832], [0.002, 0.684, 20.81], [4.36, 0.682, 20.826], [2.163, 6.497, 20.832], [6.558, 6.497, 20.832], [2.188, 0.682, 20.8], [6.532, 0.682, 20.8], [2.182, 3.606, 20.849], [6.539, 3.606, 20.849], [6.539, 5.05, 22.34], [2.182, 5.05, 22.34], [6.539, 7.957, 22.333], [2.182, 7.957, 22.333], [6.541, 2.139, 22.333], [2.18, 2.139, 22.333], [0.003, 7.966, 22.31], [4.361, 7.97, 22.308], [0.003, 2.128, 22.31], [4.361, 2.13, 22.303], [0.002, 5.05, 22.311], [4.36, 5.047, 22.317]]}}], "notes_on_the_results": {"notes": ["in cell 1 the two interfaces together are rich in the semiconductor's anions, as the search could choose among a face's endings and add atoms; a real contact with fewer to draw on could have another barrier", "at electron barriers under 0.15 eV the Fermi level is inside r²SCAN's own conduction band, whose electrons may hold the barrier up", "the search could add or remove atoms at the chemical potentials given, as if from a reservoir, and the interface energy includes what that gained; had the two crystals been their only source, with pure elements left over or the alloy's proportions shifted, the same cells would give 1.75 J/m², or less if those elements reacted in turn", "along (001) this ordered alloy is a stack of pure planes, and the search tried only three of each face's four endings, so which parent compound's layer meets the contact, and a surplus of up to a plane, may come from that limit or from only a slight preference"]}, "run_times": ["structure search with the learned potential PET-MAD, 4 runs (90 to 194 atoms): 564 to 972 s each on 16 vCPUs (AMD EPYC, Intel Xeon).", "r²SCAN relaxation in our DFT code, 3 runs (90 to 194 atoms): 83 to 551 s each on 16 vCPUs (AMD EPYC, Intel Xeon).", "r²SCAN single point in our DFT code (194 atoms): 729 s on 60 vCPUs (Intel Xeon).", "r²SCAN single point in our DFT code, 2 runs (90 to 175 atoms): 147 to 367 s each on 16 vCPUs (AMD EPYC, Intel Xeon)."]}